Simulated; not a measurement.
{"formula": "CdInSbTe", "space_group": "R3m", "property": "point defect", "of": {"defect": "Pr on Cd's site"}, "method": {"name": "HSE06 supercell at one k-point, with the atoms held where r²SCAN+rVV10 left them after a search in PBEsol, and corrected for its size, with the 4f electrons of Pr held in the core, as many as Pr³⁺ has", "program": "VASP 6.6.1, with our DFT code for the band gap and the permittivities, and pydefect 0.10.1 for the correction", "known_error": "This sort of defect wasn't checked systematically, but donors' levels deeper than 0.1 eV were 0.3 eV from measured ones on average, and anion vacancies' 0.5 eV; any level at which the 4f shell of Pr gains or loses an electron is missing, and so is any charge that needs one."}, "notes": ["The 4f electrons of Pr are held in the core, so any band edge, level or trapping that they would bring is left out.", "Only the nearest neighbours are listed, so longer bonds may be left out.", "A shallow level's depth isn't the hybrid's own, since the model takes its mass and permittivity from the study in r²SCAN.", "The remaining notes are on the crystal's structure and ground state.", "The ground state's two gaps alone don't show whether spin–orbit coupling has inverted the bands.", "Without spin–orbit coupling, a narrow gap in r²SCAN+rVV10 of a compound of Sb, Te, Hg or Tl can be too wide as well as too narrow.", "With spin–orbit coupling a gap in r²SCAN+rVV10 is usually too narrow, unless the bands are inverted, so it needn't be nearer the real one than the gap without."], "caution": "Some of these results are doubtful; see the notes after them.", "structure": {"cell": {"a": 4.605, "c": 22.666}, "sites": [["Cd", "3a", 0, 0, 0], ["In", "3a", 0, 0, 0.4961], ["Sb", "3a", 0, 0, 0.123], ["Te", "3a", 0, 0, 0.6217]], "relaxed_in": "r²SCAN+rVV10", "starting_structure": "a calculated one, made by putting other elements into a structure from the Materials Project or the Crystallography Open Database and relaxing it with the learned potential PET-OMat"}, "values": {"host_band_gap_eV": 0.81, "stable_charges": [1, 0], "transition_levels": [{"charges": "+1/0", "above_valence_band_eV": 0.81, "below_conduction_band_eV": 0.0, "kind": "shallow donor"}]}, "ground_state": {"method": "r²SCAN+rVV10", "program": "our DFT code", "energy_above_hull_meV_per_atom": 17, "magnetic_order": "none"}, "notes_on_the_results": {"notes": ["Charges from +1 to −1 were calculated, in a supercell of 48 atoms whose images lie 12.2 Å apart. There, at one mean-value k-point, away from Γ, VASP relaxed eleven defect structures with PBEsol, and then, with r²SCAN+rVV10, the best at each charge that the defect held. A relaxation stops, often at its first step in the second functional, once it is predicted to gain under 4 meV more in the first or 8 meV in the second, and that gain is counted. One that runs out of steps may have up to 50 meV left. The size correction (after Kumagai and Oba) uses a static permittivity of 13.3 to 13.8 by axis. Across a direct gap of only 0.54 eV that permittivity may be too large, and so the correction too small.", "VASP then ran HSE06 on two of the defect's structures and on the perfect cell, with the atoms held. Those are the states that were stable in r²SCAN or might become so, and the hybrid hasn't tested any other charge. The valence-band top is the perfect cell's highest level, moved by r²SCAN's step from its k-point to the true top, and the gap of 0.8 eV is HSE06's by our DFT code. These values leave out spin–orbit coupling, which narrows the ground state's gap by 0.23 eV.", "As the Fermi level rises through the gap, the defect's charge goes from +1 to 0. (+1/0) is shallow: no deeper state of its electron was found, and a hydrogen-like model with a calculated band mass of 0.067 free-electron masses binds it by under 0.01 eV. No negative state was found to be stable in the gap.", "Counting from the valence-band top, the study from r²SCAN+rVV10's energies, in the same gap, has (+1/0) shallow, under 0.01 eV from the conduction-band bottom by a hydrogen-like model.", "At a charge of +1, it has 3 Te at 3.04 Å and 1 Sb at 3.07 Å, where Cd had 1 Sb at 2.79 Å and 3 Te at 2.85 Å."]}, "run_times": {"this_property": ["Our DFT code, r²SCAN single point, 2 runs (4 atoms): 4 s (64 k-points) and 8 s (256 k-points) on 4 vCPUs (Intel Xeon 6975P-C).", "Our DFT code, r²SCAN single point with band energies, 3 runs (4 atoms, 196 k-points): from 5 s (bands at 3 k-points) to 24 s (bands at 98 k-points) on 4 vCPUs, summing to 34 s.", "Our DFT code, HSE06 single point (4 atoms, 108 k-points): 27 s on 16 vCPUs (AMD EPYC).", "Our DFT code, r²SCAN DFPT Γ-point phonons, permittivity and Born charges with their ground state (4 atoms, 256 k-points, further k-points of its own for the field's response): 2.1 min on 4 vCPUs (Intel Xeon 6975P-C).", "pydefect, finite-size charge corrections, 12 runs: 2 to 3 s each on 4 vCPUs (AMD EPYC), summing to 29 s.", "Its runs, timed or not, include those on the perfect crystal, and the semilocal search for the defect's structures."]}}